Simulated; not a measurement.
{"material": "Ruddlesden–Popper Sr₅Ti₄O₁₃ with 4 Ca for Sr in 2 formula units, in the lowest arrangement found, stress-free", "wanted": "its permittivity, soft modes and gap, as a capacitor's dielectric", "series": ["Ruddlesden–Popper Sr₅Ti₄O₁₃ with n times 1 Ca for Sr, in the lowest arrangement found, stress-free: the share changes", "Ruddlesden–Popper Sr₅Ti₄O₁₃ with 4 M for Sr in 2 formula units, in the lowest arrangement found, stress-free: M changes"], "method": "Plane-wave PAW DFT in VASP 6.6.1 (a patched build, r10), at 0 K and without spin, in a neutral periodic cell, Sr₆Ca₄Ti₈O₂₆. It has a cutoff of 600 eV, mostly the GW potentials, a correction for Pulay stress, and 16 k-points, moved a quarter of a step off Γ. The learned potential PET-MAD relaxed all 60 distinct arrangements of the added and missing atoms. It then searched for distortions from 222 shaken starts, and PBEsol relaxed its lowest 2 minima and went on from the lowest. The arrangements had two searches, of which the second and longer favoured symmetric ones, and replaced the first only if PBEsol put it 3 meV per formula unit lower. As the cell repeats, its added Ca atoms form endless sheets of sites under 4 Å apart. Each functional relaxed the atoms and the lattice itself, and went on downhill wherever a vibration at Γ was unstable, alone or with a strain, whose stiffness was taken from the learned potential. So only distortions with this cell's period were tried. Force constants are by central differences: along all 129 directions in PBEsol, and along the soft and polar ones (25 in r²SCAN+rVV10 and 27 in the LDA) in the others, with PBEsol's between the rest. Optical permittivities and Born charges are by perturbation theory, which VASP doesn't have for meta-GGAs. So each permittivity that is labelled r²SCAN+rVV10 has that functional's structure and forces, but PBEsol's optical part and Born charges on that structure. For fields of 1 MV/cm, the atoms are relaxed at fixed strain under the field's forces on their zero-field Born charges, with the symmetry that the field leaves. Gaps are on a finer mesh through Γ. A hybrid's is for the r²SCAN+rVV10 structure, as PBEsol's gap there plus the hybrid's change from it on a coarse mesh. The dielectric-dependent hybrid is PBE0 with its share of exact exchange set to 1 over PBEsol's mean optical permittivity there.", "definitions": "Permittivities are relative and at fixed strain, for one domain with classical ions at 0 K, and have no part from moving walls, hopping defects or carriers. a, b and c are the conventional axes of the ideal Ruddlesden–Popper structure, as this cell deforms them. Where it shears them, values along a, b and c are along the three perpendicular directions that lie nearest to them. A mean is a third of the trace. A numerical range is for every force constant being 0.1 eV/Å² stiffer or softer, and a permittivity is given as over a value where a direction that carries a dipole is too flat to resolve. The permittivity between two fields is the change in electric displacement over the change in field, each applied to the relaxed cell. An axis's soft mode is the lowest transverse vibration that gives at least a tenth of the ions' permittivity along it, or else the one that gives most. Where several give about a tenth, a slight change in the forces can change which that is. A negative frequency is an imaginary one. A polar distortion is one that allows a polarisation which the ions on their ideal sites wouldn't, and may be only a dopant's off-centring. Shifts are from the nearest ideal sites, less the anions' mean shift. Their polarisation has no part from the electrons, and includes that of the atoms that move around a dopant or vacancy, which isn't ferroelectricity. Space groups hold within 0.012 Å, and coordinations are Hoppe's effective ones. A cell's framework is the bonds of the cations on Ti's sites, up to 1.3 times each one's mean length. The cell counts as its phase while it keeps most of the ideal framework's bonds, gains few others, and keeps roughly its shape, so it may be tilted, distorted, or rebuilt around a dopant.", "known_errors": ["Against measurements, where the first method is judged by marks that were set beforehand. In these checks alone, a cell with any polar distortion counts as having a 1/ε of 0, since none of the measured crystals is ferroelectric.", "1/ε of titanates and KTaO₃ at room temperature, in r²SCAN+rVV10, PBEsol and the LDA: 5 values are off by a mean 46%, 61% and 32%, or with signs −43%, −61% and −12% (mark 20%). That misses. Scored again afterwards, with each polar cell's own permittivity: 5 values are off by a mean 36%, 42% and 32%, or with signs −33%, −41% and −12%.", "1/ε of rutile, titanates and BaZrO₃ under 50 K, in r²SCAN+rVV10, PBEsol and the LDA: 6 values are off by a mean 32%, 49% and 31%, or with signs −27%, −49% and −2.7% (mark 20%). That misses.", "1/ε between undoped oxides or their axes, in r²SCAN+rVV10, PBEsol and the LDA: 20 changes are off by 23%, 24% and 26% of their mean size (mark 50%); the sign is right in 20, 20 and 20 of 20 (mark 80%). That passes. Scored again afterwards, with each polar cell's own permittivity: 20 changes are off by 24%, 26% and 26% of their mean size; the sign is right in 20, 19 and 20 of 20.", "1/ε with doping or alloying, in rutile, perovskites and MgO, where Al in rutile has only a sign, in r²SCAN+rVV10, PBEsol and the LDA: 7 changes are off by 132%, 122% and 136% of their mean size (mark 50%); the sign is right in 8, 5 and 7 of 10 (mark 80%). That misses. Scored again afterwards, with each polar cell's own permittivity: 7 changes are off by 62%, 72% and 63% of their mean size; the sign is right in 8, 6 and 7 of 10.", "Whether a crystal, alloy or strained film is ferroelectric when cold, in r²SCAN+rVV10, PBEsol and the LDA: it's right in 17, 15 and 17 of 19 (mark 80%). That passes.", "SrTiO₃'s permittivity between ±1 MV/cm at room temperature, from a fit that is probably extrapolated, and which of two directions in rutile a field lowers more, in r²SCAN+rVV10, PBEsol and the LDA: 1 value is off by 39%, 54% and 17%, or with signs 39%, 54% and 17% (mark 30%); the sign is right in 1, 1 and 1 of 1 (mark 100%). That misses.", "Undoped oxides' soft modes at room temperature, in r²SCAN+rVV10, PBEsol and the LDA: 11 values are off by a mean 17%, 27% and 15%, or with signs −14%, −27% and −9% (mark 15%). That misses.", "Undoped oxides' lattice constants at room temperature, in r²SCAN+rVV10, PBEsol and the LDA: 12 values are off by a mean 0.2%, 0.3% and 1.2%, or with signs −0.2%, −0.3% and −1.2% (mark 0.5%). That passes.", "Undoped oxides' optical permittivity, which for the first method is PBEsol's on its structure, in r²SCAN+rVV10, PBEsol and the LDA: 7 values are off by a mean 15%, 16% and 15%, or with signs 15%, 16% and 15% (mark 10%). That misses.", "Undoped oxides' gaps, mostly optical ones, in HSE06, the dielectric-dependent hybrid, r²SCAN+rVV10, PBEsol and the LDA: 18 values are off by a mean 8%, 6%, 29%, 42% and 40%, or with signs −2.6%, 3.0%, −29%, −42% and −40% (mark 10%); 11 changes are off by 38%, 20%, 38%, 48% and 43% of their mean size (mark 50%); the sign is right in 10, 11, 10, 9 and 10 of 11 (mark 80%). That passes.", "A ferroelectric cell's permittivity is that of one frozen domain. So a dopant or strain that makes it more polar can lower it here, and yet raise it at room temperature, by bringing the Curie point nearer. No such permittivity has a check against measurements.", "A finer k-mesh moved a soft mode's force constant by up to 0.1 eV/Å² in rutile, anatase and SrTiO₃, which is about 3% of a permittivity of 100, and 30% of one of 1,000. Equivalent axes can differ by as much. Four cases were repeated whole on finer meshes, which moved their gaps by under 1%.", "In the first 63 repeats in Quantum ESPRESSO, with other potentials, PBEsol's 1/ε differed by a median 3%. Soft crystals differed more: KTaO₃'s permittivity was about 330 here and 2,500 there, and BaO's 109 and 75.", "A doped cell is one arrangement, and not an average over them. So the arrangement, and the cell's shape, can decide the sign of a change, and of a trend with the share.", "The learned potential slightly favours polar forms. Of the first 135 cells that were searched again from another seed, two ended lower, by 1 and 4 meV per formula unit. "], "doubts": ["Some of these results are doubtful; see the notes after them."], "static_permittivity_along_a_b_c": {"r²SCAN+rVV10": [272, 272, 49.8], "PBEsol": [670, 670, 53.7], "LDA": [179, 179, 45.4]}, "mean_static_permittivity": {"r²SCAN+rVV10": 198, "PBEsol": 467, "LDA": 135}, "principal_static_permittivities": {"r²SCAN+rVV10": [49.8, 249, 295], "PBEsol": [53.7, 540, 810], "LDA": [45.4, 160, 199]}, "optical_permittivity_along_a_b_c": {"PBEsol on the r²SCAN+rVV10 structure": [5.89, 5.89, 5.69], "PBEsol": [5.89, 5.89, 5.68], "LDA": [5.91, 5.91, 5.7]}, "along b (the most polarisable axis in PBEsol)": {"static_permittivity's_numerical_range": {"r²SCAN+rVV10": [241, 315], "PBEsol": [484, "no upper bound"], "LDA": [165, 201]}, "permittivity_between_fields_of_±1_MV_per_cm": {"r²SCAN+rVV10": 147, "PBEsol": 170, "LDA": 129}, "polarisation_gained_in_each_field_uC_per_cm2": {"r²SCAN+rVV10": [12.92, 12.92], "PBEsol": [14.93, 14.93], "LDA": [11.32, 11.32]}, "energy_stored_in_each_field_J_per_cm3": {"r²SCAN+rVV10": [5.17, 5.17], "PBEsol": [5.16, 5.16], "LDA": [4.93, 4.93]}}, "soft_mode_along_a_b_c_per_cm": {"r²SCAN+rVV10": [71, 71, 173], "PBEsol": [37, 37, 171], "LDA": [110, 110, 179]}, "its_share_of_the_ions'_permittivity": {"r²SCAN+rVV10": [0.1, 0.1, 0.14], "PBEsol": [0.37, 0.37, 0.18], "LDA": [0.14, 0.14, 0.11]}, "the_cell's_lowest_and_highest_optical_vibration_per_cm": {"PBEsol": [31, 815]}, "gap_eV": {"r²SCAN+rVV10": 2.28, "PBEsol": 1.89, "LDA": 1.9, "HSE06": 3.43, "dielectric-dependent hybrid": 3.44}, "dielectric-dependent_hybrid's_share_of_exact_exchange": 0.172, "space_group": {"r²SCAN+rVV10": "C222_1", "PBEsol": "C222_1", "LDA": "C222_1"}, "a_b_c_A": {"r²SCAN+rVV10": [3.889, 3.889, 34.845], "PBEsol": [3.887, 3.887, 34.725], "LDA": [3.852, 3.852, 34.357]}, "angles_deg": {"r²SCAN+rVV10": [90.0, 90.0, 89.8], "PBEsol": [90.0, 90.0, 89.8], "LDA": [90.0, 90.0, 89.7]}, "volume_per_formula_unit_A3": {"r²SCAN+rVV10": 263.54, "PBEsol": 262.26, "LDA": 254.85}, "mean_polar_shift_of_Ti_along_a_b_c_A": {"r²SCAN+rVV10": [0.0, 0.0, 0.0], "PBEsol": [0.0, 0.0, 0.0], "LDA": [0.0, 0.0, 0.0]}, "mean_angle_at_the_anions_that_join_octahedra_deg": {"r²SCAN+rVV10": 171.6, "PBEsol": 170.5, "LDA": 169.9}, "what_explains_them_in_r²SCAN+rVV10": {"by_element": {"Ca": {"mean_bond_A": 2.445, "shortest_bond_A": 2.245, "coordination": 6.8, "largest_shift_A": 0.15, "mean_PBEsol_born_charge_along_a_b_c_e": [2.31, 2.31, 3.09]}, "Sr": {"mean_bond_A": 2.729, "shortest_bond_A": 2.59, "coordination": 11.3, "largest_shift_A": 0.08, "mean_PBEsol_born_charge_along_a_b_c_e": [2.56, 2.56, 2.29]}, "Ti": {"mean_bond_A": 1.95, "shortest_bond_A": 1.902, "coordination": 6.0, "largest_shift_A": 0.23, "mean_PBEsol_born_charge_along_a_b_c_e": [7.09, 7.09, 6.43]}, "O": {"largest_shift_A": 0.45, "mean_PBEsol_born_charge_along_a_b_c_e": [-3.13, -3.13, -2.98]}}, "framework's_bonds": {"ideal": 48, "lost": 0, "new": 0}, "valence_edge": {"over_the_mean_potential_at_the_oxygen_cores_eV": 122.13, "elements'_shares": {"O": 0.98}}, "conduction_edge": {"over_the_mean_potential_at_the_oxygen_cores_eV": 124.41, "elements'_shares": {"Ti": 0.94}}}, "changes": {"from": "Ruddlesden–Popper Sr₅Ti₄O₁₃, stress-free", "1000 over the mean static permittivity": {"r²SCAN+rVV10": 2.5, "PBEsol": 1.0, "LDA": 2.6, "methods_agree_on_the_sign": "yes"}, "the permittivity between fields of ±1 MV/cm along the most polarisable axis": {"r²SCAN+rVV10": -20.0, "PBEsol": -21.0, "LDA": -21.0, "methods_agree_on_the_sign": "yes"}, "the gap, in eV": {"r²SCAN+rVV10": 0.03, "PBEsol": 0.05, "LDA": 0.06, "HSE06": 0.05, "dielectric-dependent hybrid": 0.05, "methods_agree_on_the_sign": "yes"}}, "r²SCAN+rVV10_structure": {"cell_A": [[3.896, 3.896, 0.0], [3.883, -3.883, 0.0], [-1.948, -1.948, -17.423]], "fractional_positions": {"Ca": "0.1956 0.5167 0.4285; 0.7328 0.9833 0.4285; 0.3044 0.0167 0.5715; 0.7672 0.4833 0.5715", "Sr": "0.1091 0.5011 0.2211; 0.9999 0.5000 0.0000; 0.6120 0.9989 0.2211; 0.3909 0.0011 0.7789; 0.5001 0.0000 0.0000; 0.8880 0.4989 0.7789", "Ti": "0.3302 0.5006 0.6619; 0.4431 0.5017 0.8878; 0.1698 0.0006 0.3381; 0.8318 0.9994 0.6619; 0.0569 0.0017 0.1122; 0.9447 0.9983 0.8878; 0.6682 0.4994 0.3381; 0.5553 0.4983 0.1122", "O": "0.0801 0.2500 0.6602; 0.0747 0.7500 0.6494; 0.1964 0.2500 0.8929; 0.1983 0.7500 0.8965; 0.3263 0.4646 0.5545; 0.3565 0.5146 0.7763; 0.4253 0.2500 0.3506; 0.5887 0.2500 0.6775; 0.3017 0.2500 0.1035; 0.6903 0.2500 0.8805; 0.1737 0.9646 0.4455; 0.7282 0.0354 0.5545; 0.1435 0.0146 0.2237; 0.9198 0.9854 0.7763; 0.9724 0.0000 0.0000; 0.4199 0.7500 0.3398; 0.5835 0.7500 0.6669; 0.3036 0.7500 0.1071; 0.6915 0.7500 0.8831; 0.9113 0.7500 0.3225; 0.9165 0.2500 0.3331; 0.8097 0.7500 0.1195; 0.8085 0.2500 0.1169; 0.7718 0.5354 0.4455; 0.5802 0.4854 0.2237; 0.5276 0.5000 0.0000"}}, "notes_on_the_results": {"doubts": ["In PBEsol a vibration that carries a dipole is so soft that the static permittivity along b (the most polarisable axis in PBEsol) is uncertain by more than 20%.", "The functionals differ more than twofold on the static permittivity along b (the most polarisable axis in PBEsol)."]}, "run_times": ["a search with the learned potential PET-MAD (44 atoms): 305 s on 16 vCPUs (Intel Xeon).", "a search with the learned potential PET-MAD (44 atoms): 397 s on 32 vCPUs (Intel Xeon).", "PBEsol relaxation in VASP, 3 runs (44 atoms): 617 to 1,437 s each on 32 vCPUs (AMD EPYC).", "PBEsol forces on displaced atoms in VASP, 13 runs (44 atoms): 960 to 1,913 s each on 32 vCPUs (AMD EPYC, Intel Xeon).", "r²SCAN+rVV10 relaxation in VASP (44 atoms): 1,810 s on 32 vCPUs (Intel Xeon).", "PBEsol permittivity and Born charges by perturbation theory in VASP, 2 runs (44 atoms): 3,638 to 5,569 s each on 32 vCPUs (AMD EPYC).", "r²SCAN+rVV10 forces on displaced atoms in VASP, 13 runs (44 atoms): 825 to 1,905 s each on 32 vCPUs (AMD EPYC, Intel Xeon).", "r²SCAN+rVV10 relaxation under constant forces in VASP, 3 runs (44 atoms): 2,355 to 3,185 s each on 32 vCPUs (AMD EPYC, Intel Xeon).", "r²SCAN+rVV10 levels on a fine mesh in VASP (44 atoms): 670 s on 32 vCPUs (AMD EPYC).", "PBEsol relaxation under constant forces in VASP, 2 runs (44 atoms): 1,219 to 1,272 s each on 32 vCPUs (AMD EPYC).", "PBEsol levels on a fine mesh in VASP, 2 runs (44 atoms): 307 to 541 s each on 32 vCPUs (AMD EPYC, Intel Xeon).", "LDA relaxation in VASP (44 atoms): 543 s on 32 vCPUs (Intel Xeon).", "LDA forces on displaced atoms in VASP, 5 runs (44 atoms): 668 to 1,602 s each on 32 vCPUs (AMD EPYC, Intel Xeon).", "LDA permittivity and Born charges by perturbation theory in VASP (44 atoms): 5,437 s on 32 vCPUs (AMD EPYC).", "LDA relaxation under constant forces in VASP, 2 runs (44 atoms): 551 to 1,292 s each on 32 vCPUs (AMD EPYC, Intel Xeon).", "LDA levels on a fine mesh in VASP (44 atoms): 245 s on 32 vCPUs (Intel Xeon).", "HSE06 single point in VASP (44 atoms): 2,577 s on 32 vCPUs (AMD EPYC).", "dielectric-dependent hybrid single point in VASP (44 atoms): 2,648 s on 32 vCPUs (AMD EPYC)."]}